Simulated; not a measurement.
{"formula": "La2CoPd", "space_group": "Amm2", "property": "orbital make-up of the electronic states", "method": {"name": "r²SCAN, with Löwdin's projections of the states", "program": "our DFT code", "known_error": "In our tests on 61 crystals, our DFT code and VASP agreed within 0.05 eV on a centre and 1 point on a share nine times in ten, but another choice of orbitals often changes a share by 10 to 60% of itself, and typically moves a centre by 0.1 eV, or by 0.3 for an early metal's d and 0.7 for a metal's p."}, "notes": ["Our DFT code projects the states on free atoms' orbitals, made orthogonal by Löwdin's method, and our own script averages over energy, so counts and shares are approximate.", "A shell's centre is the mean energy of the middle 80% of its filled states, over all its element's atoms, and its marks are the means around their 10% and 90% points. Its count includes its share of the bonds, so a formally empty shell has one too.", "Energies are from the Fermi level, and states are counted down to −12 eV, or −17 for La 5d. A shell may have gaps between its marks, so its centre is a mean and needn't be a level. Weight in a distant band can pull a mark far out, and the centre too.", "Densities of states are of both spins, and are converged to about 5%, except beside narrow peaks and in dips. Those at the Fermi level are averaged over about 0.1 eV, so beside a steep edge they take in its tail.", "The rest of the states lies in shells that aren't named, such as most elements' outer s, or in no orbital, as between the atoms. Most metals' empty p shells aren't projected on, so their neighbours' counts and shares take in part of that weight.", "The d shell of La is wide enough to take in part of the neighbours' states, so its weight in the filled states and at the Fermi level can be too high.", "The f shell of La is empty in the free atom, so its count is mixed in from other states, and its weight in the filled states and at the Fermi level depends much on the projection.", "The remaining notes are on the crystal's structure and ground state.", "r²SCAN puts the magnetic metals Cr, Fe and Co too low in energy beside many of their compounds, so one that has been made can seem unstable, most of all where that element is among its competing phases.", "r²SCAN can give a metal moments that are too large, or that the real one lacks, and can choose the wrong order."], "structure": {"cell": {"a": 4.642, "b": 3.914, "c": 10.718}, "sites": [["La", "2a", 0, 0, 0], ["La", "2b", 0.5, 0, 0.2796], ["Pd", "2a", 0, 0, 0.7138], ["Co", "2b", 0.5, 0, 0.5505]], "relaxed_in": "r²SCAN", "starting_structure": "a guess, made by putting other elements into a structure that a learned potential had relaxed, and scaling its cell"}, "values": {"filled_shells": {"La 5d": {"electrons_per_atom": 2.3, "centre_eV": -1.82, "lower_mark_eV": -3.8, "upper_mark_eV": -0.3}, "La 4f": {"electrons_per_atom": 0.2, "centre_eV": -1.57, "lower_mark_eV": -3.6, "upper_mark_eV": -0.3}, "Pd 4d": {"electrons_per_atom": 9.2, "centre_eV": -3.41, "lower_mark_eV": -3.9, "upper_mark_eV": -2.5}, "Co 3d": {"electrons_per_atom": 7.8, "centre_eV": -1.6, "lower_mark_eV": -2.8, "upper_mark_eV": -0.6}}, "states_at_the_fermi_level_per_eV_per_atom": 0.48, "mean_states_per_eV_per_atom_in_ranges_from_the_fermi_level": {"−1.5 to 0 eV": 1.08, "−0.3 to 0 eV": 0.59, "0 to 0.3 eV": 0.57, "0 to 1.5 eV": 0.93}, "shares_at_the_fermi_level_percent": {"La 5d": 58, "Co 3d": 13, "La 4f": 5, "Pd 4d": 4, "the rest": 20}, "states_at_the_fermi_level_per_eV_per_atom_of_its_element": {"La 5d": 0.55, "La 4f": 0.045, "Pd 4d": 0.074, "Co 3d": 0.25}}, "ground_state": {"method": "r²SCAN", "program": "our DFT code", "energy_above_hull_meV_per_atom": 112, "magnetic_order": "antiferromagnetic"}, "notes_on_the_results": {"notes": ["Within 1.5 eV of the Fermi level the density of states, per eV and atom and averaged over about 0.1 eV, is highest (1.78) at −1.00 eV. It stays above half of that from −1.18 to −0.38 eV. Within 1.5 eV of the Fermi level it is lowest (0.45) at +0.05 eV."]}, "run_times": {"this_property": ["Our DFT code, r²SCAN single point with density of states (8 atoms, 10×10×10 k-mesh, 18×18×18 k-mesh for the density of states, spin-polarised): 4.7 min on 16 vCPUs (Intel Xeon)."]}}